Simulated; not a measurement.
{"formula": "Ho3ScO6", "space_group": "R-3", "property": "electric field gradients and quadrupole couplings", "method": {"name": "r²SCAN", "program": "our DFT code", "known_error": "In our tests on 74 crystals, 83 quadrupole couplings of various elements lay typically 10% from the measured ones, and within 25% four times in five, though small ones can be far off."}, "notes": ["The gradients are for atoms at rest. Vzz is the tensor's principal value of largest size. A coupling is the size of eQVzz/h, for the isotope's tabulated quadrupole moment Q (Stone, IAEA, INDC(NDS)-0833, 2021). A site's number counts its element's sites in the structure's order.", "Any hyperfine field from the 4f moments of Ho is left out.", "The remaining notes are on the crystal's structure and ground state.", "Ho is calculated as trivalent, with its 4f electrons held in the core, so their moment and levels are left out. Its PAW file is pslibrary's, regenerated with an added f projector that was set by agreement with VASP.", "The gap in r²SCAN is usually too narrow, but the 4f levels that are left out, above all Pr's and Tb's, can really lie inside a wide gap, and make the real one narrower still."], "structure": {"cell": {"a": 9.386, "c": 10.886}, "sites": [["Ho", "18f", 0.0412, 0.2669, 0.2057], ["Sc", "3a", 0, 0, 0], ["Sc", "3b", 0, 0, 0.5], ["O", "18f", 0.027, 0.2102, 0.4032], ["O", "18f", 0.0279, 0.1859, 0.8788]], "relaxed_in": "r²SCAN", "starting_structure": "a calculated one from the Materials Project"}, "values": {"sites": {"Ho": {"Vzz_1e21_V_per_m2": null}, "Sc1": {"Vzz_1e21_V_per_m2": -2.54, "asymmetry": 0.0, "Vzz_axis": "along c", "isotope": "45Sc", "quadrupole_coupling_size_MHz": 13.5, "highest_NQR_line_MHz": 2.9}, "Sc2": {"Vzz_1e21_V_per_m2": 3.54, "asymmetry": 0.0, "Vzz_axis": "along c", "isotope": "45Sc", "quadrupole_coupling_size_MHz": 18.8, "highest_NQR_line_MHz": 4.04}, "O1": {"Vzz_1e21_V_per_m2": 0.82, "asymmetry": 0.13, "isotope": "17O", "quadrupole_coupling_size_MHz": 0.508, "highest_NQR_line_MHz": 0.152}, "O2": {"Vzz_1e21_V_per_m2": -1.32, "asymmetry": 0.43, "isotope": "17O", "quadrupole_coupling_size_MHz": 0.818, "highest_NQR_line_MHz": 0.237}}}, "ground_state": {"method": "r²SCAN", "program": "our DFT code", "energy_above_hull_meV_per_atom": 0, "magnetic_order_without_4f_moments": "none"}, "notes_on_the_results": {"notes": ["In 10²¹ V/m², Vzz comes out as −15.8 (asymmetry 0.34) at Ho. That isn't given as a value, since the 4f electrons are frozen as a round shell, which leaves out their own gradient."]}, "run_times": {"this_property": ["Our DFT code, r²SCAN single point with electric field gradients (20 atoms, 128 k-points): 16 s on 4 vCPUs (AMD EPYC)."]}}